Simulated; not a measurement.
{"material": "amorphous In₂O₃ on monolayer MoS₂", "family": "amorphous insulators on monolayer channels", "design": {"channel": "MoS2", "host": "In", "guest": null, "share": 0.1, "nitrogen": 0}, "what": "one periodic stack of amorphous In₂O₃ and monolayer MoS₂, with two interfaces", "formula": "In52Mo12H8O82S24", "method": "A stack is periodic, with one perfect trigonal prismatic sheet of 12 formula units between the two faces of a film of the insulator. The film was melted and quenched alone by the learned potential PET-MAD, with every mass set to 25 u, and four hydrogens on each face, which extra anions balance (two H₂O in an oxide). Restraints kept it within 21 Å, the anions apart, and each hydrogen on an anion near its face. That potential, with D3's dispersion, laid the sheet on the film and set the stack's height. Then r²SCAN+rVV10 relaxed its atoms for up to about eight steps at Γ, and r²SCAN at one other k-point lined up the sheet and the film's middle by the potentials at their atoms. The insulator's edges are medians over 6 cells of the glass alone, which PET-MAD quenched and r²SCAN relaxed. They are from PBE0 with 1/ε∞ of exact exchange, in one snapshot of PET-MAD's zero-point and 300 K vibrations. The sheet is cut from the 2H crystal, as r²SCAN+rVV10 relaxes that. Its edges are the free sheet's in HSE06, each moved as spin–orbit coupling moves r²SCAN's. The code is our DFT code, but for the crystal, the spin–orbit shifts and the glass's ε∞, which are VASP's.", "check_against_measurements": {"summary": "This method failed its check, against 20 barriers for holes by photoemission on MoS₂ and WS₂ of one or more layers. A change of insulator was 1.31 eV off (root mean square), where 0.5 was allowed and predicting no change gives 1.28. The values were 1.0 eV off, and the worst, one each of TiO₂ and ZnO, 2.5 eV. Three changes of channel on silica were 0.95 eV off, against 0.57. Six conduction edges by internal photoemission were from 0.4 eV too low to 1.4 eV too high. These figures are from before hydrogen was tethered to the anions in the melt. The channel's gap, which the barrier for electrons subtracts, is unchecked, as are the density, the permittivity and the bonds.", "properties": {}}, "caveats": ["The barriers rest on the dipoles of the film's faces, which the potential and the assumed amount of hydrogen set, and the standard errors leave that out. The potential feels no long-range field, and nothing keeps a film unpolarised. So a stack's barriers are for the film's middle, between faces whose own can differ by 2 eV. An insulator that is grown on a sheet may meet it quite differently, and its screening of the sheet's gap isn't included.", "A stack has a gap if r²SCAN gives it over 0.3 eV at its one k-point. The others are averaged in, and the mean is unsound if they are the majority.", "By our own rule, a cell is partly crystallised if its cations' strongest Bragg peak is over half a perfect crystal's. Glassy ones have 0.15 to 0.4 of it, and some lie between.", "The hybrid's gaps of these glasses can miss those of real films by about 2 eV either way. Silica's is 9.9 eV against a measured 8.9 (Afanas'ev and Stesmans, 2000).", "The quick quench leaves defects in some films, such as molecules of water, or silicon with under four anions."], "this_stack": {"electron_barrier_ev": -0.442, "hole_barrier_ev": 0.707, "r2scan_gap_at_one_k_point_ev": 1.9}, "mean_of_all_stacks": {"electron_barrier_ev": -0.743, "hole_barrier_ev": 1.008, "percent_with_a_gap": 100.0}, "partly_crystallised": false, "strongest_bragg_peak_of_the_cations": 0.41, "closest_pair_across_without_hydrogen": {"atoms": "S–O", "angstrom": 2.75}, "hydrogens_on_no_anion": 0, "oxygens_with_two_or_more_hydrogens": 0, "quench_ps": 15.9, "structure_from_learned_potential": {"lattice_angstrom": [[11.0, 0.0, 0.0], [-5.5, 9.526, 0.0], [0.0, 0.0, 25.343]], "sites_fractional": [["Mo", 0.1546, 0.6418, 0.0635], ["S", 0.8207, 0.3058, 0.0015], ["S", 0.8194, 0.3058, 0.1243], ["Mo", 0.3219, 0.9733, 0.0631], ["S", 0.9882, 0.6404, 0.0017], ["S", 0.987, 0.6404, 0.1245], ["Mo", 0.156, 0.1397, 0.0633], ["S", 0.821, 0.8066, 0.0016], ["S", 0.8221, 0.808, 0.1241], ["Mo", 0.3211, 0.47, 0.0638], ["S", 0.9895, 0.142, 0.0017], ["S", 0.988, 0.1401, 0.1244], ["Mo", 0.4876, 0.8062, 0.0635], ["S", 0.1553, 0.475, 0.003], ["S", 0.1565, 0.4749, 0.1239], ["Mo", 0.4873, 0.3045, 0.0634], ["S", 0.1555, 0.973, 0.002], ["S", 0.1548, 0.9726, 0.1245], ["Mo", 0.6552, 0.6392, 0.063], ["S", 0.3225, 0.3057, 0.0021], ["S", 0.3211, 0.3043, 0.1252], ["Mo", 0.821, 0.9733, 0.0628], ["S", 0.4851, 0.6361, 0.0037], ["S", 0.4882, 0.6383, 0.1246], ["Mo", 0.6539, 0.1394, 0.0631], ["S", 0.3219, 0.8064, 0.0019], ["S", 0.3218, 0.8078, 0.1247], ["Mo", 0.821, 0.4725, 0.0628], ["S", 0.4883, 0.1395, 0.0018], ["S", 0.4875, 0.1389, 0.1248], ["Mo", 0.988, 0.8069, 0.063], ["S", 0.6535, 0.4721, 0.0015], ["S", 0.6548, 0.4723, 0.124], ["Mo", 0.9869, 0.3069, 0.0633], ["S", 0.6538, 0.9728, 0.0019], ["S", 0.655, 0.9738, 0.1247], ["O", 0.0219, 0.6664, 0.6719], ["In", 0.952, 0.571, 0.5076], ["In", 0.3606, 0.3042, 0.5385], ["O", 0.5962, 0.5238, 0.3315], ["O", 0.0748, 0.5899, 0.4381], ["In", 0.521, 0.0361, 0.3887], ["In", 0.7875, 0.899, 0.6325], ["In", 0.0484, 0.1556, 0.4517], ["O", 0.5377, 0.4204, 0.4847], ["O", 0.1288, 0.7631, 0.5396], ["O", 0.7939, 0.5187, 0.5671], ["In", 0.5419, 0.2849, 0.712], ["O", 0.7391, 0.1934, 0.3692], ["O", 0.561, 0.9446, 0.4597], ["O", 0.1941, 0.9601, 0.6485], ["In", 0.2781, 0.1019, 0.4113], ["O", 0.1767, 0.1979, 0.3743], ["O", 0.0291, 0.6827, 0.7818], ["In", 0.7268, 0.3108, 0.6046], ["O", 0.4363, 0.3356, 0.2484], ["O", 0.3016, 0.6168, 0.6304], ["O", 0.4071, 0.2807, 0.7739], ["O", 0.0387, 0.3276, 0.4215], ["In", 0.8981, 0.3947, 0.4014], ["O", 0.7334, 0.0699, 0.266], ["O", 0.7835, 0.7511, 0.6908], ["O", 0.5933, 0.1623, 0.7625], ["O", 0.3219, 0.8291, 0.4072], ["In", 0.6703, 0.6253, 0.5215], ["O", 0.2808, 0.5012, 0.2824], ["O", 0.2078, 0.2924, 0.5937], ["In", 0.7047, 0.9137, 0.8684], ["In", 0.4195, 0.8986, 0.8221], ["In", 0.6072, 0.2619, 0.4913], ["In", 0.0668, 0.0535, 0.3116], ["O", 0.7542, 0.4009, 0.2874], ["O", 0.0147, 0.4224, 0.8787], ["In", 0.3884, 0.0756, 0.6076], ["In", 0.1995, 0.7477, 0.6193], ["O", 0.492, 0.5391, 0.8221], ["O", 0.9524, 0.1022, 0.6471], ["O", 0.3444, 0.5305, 0.3988], ["O", 0.8708, 0.8874, 0.3344], ["In", 0.5451, 0.2923, 0.3074], ["In", 0.1119, 0.7352, 0.3774], ["O", 0.8373, 0.0002, 0.4285], ["In", 0.3847, 0.698, 0.7092], ["O", 0.4722, 0.2696, 0.3837], ["O", 0.4651, 0.0664, 0.3065], ["O", 0.3213, 0.8035, 0.2497], ["In", 0.4795, 0.7462, 0.4203], ["O", 0.0536, 0.4523, 0.5334], ["O", 0.0011, 0.4197, 0.2231], ["In", 0.5645, 0.3917, 0.8343], ["O", 0.8133, 0.0995, 0.7438], ["O", 0.5253, 0.8438, 0.7662], ["In", 0.0811, 0.2536, 0.8825], ["O", 0.5882, 0.7503, 0.9145], ["In", 0.1971, 0.4911, 0.4726], ["O", 0.3842, 0.2606, 0.6589], ["O", 0.2646, 0.409, 0.9101], ["O", 0.6784, 0.8341, 0.551], ["In", 0.4875, 0.547, 0.2684], ["O", 0.2435, 0.3217, 0.4785], ["O", 0.2429, 0.5535, 0.7646], ["O", 0.5267, 0.2619, 0.5662], ["O", 0.3954, 0.8935, 0.5751], ["In", 0.4027, 0.6026, 0.8829], ["O", 0.2945, 0.7078, 0.8625], ["In", 0.7912, 0.0286, 0.3479], ["O", 0.8938, 0.6591, 0.3801], ["O", 0.1793, 0.3202, 0.6986], ["In", 0.7411, 0.018, 0.5042], ["In", 0.3608, 0.4467, 0.642], ["In", 0.0112, 0.2746, 0.5771], ["O", 0.098, 0.0152, 0.7433], ["In", 0.53, 0.9158, 0.271], ["O", 0.9865, 0.1976, 0.3106], ["In", 0.8568, 0.8119, 0.4168], ["In", 0.1566, 0.5955, 0.2662], ["In", 0.471, 0.7403, 0.5778], ["O", 0.0599, 0.7147, 0.2886], ["O", 0.5871, 0.8577, 0.6546], ["O", 0.8784, 0.1173, 0.8534], ["In", 0.05, 0.9139, 0.5329], ["O", 0.5564, 0.7506, 0.239], ["In", 0.3092, 0.4067, 0.7671], ["O", 0.7189, 0.636, 0.2374], ["In", 0.5969, 0.0111, 0.7087], ["O", 0.5678, 0.8816, 0.3515], ["O", 0.6016, 0.0286, 0.861], ["In", 0.1652, 0.3785, 0.3499], ["O", 0.4269, 0.0827, 0.4579], ["O", 0.7187, 0.3441, 0.8633], ["In", 0.8405, 0.6451, 0.6347], ["O", 0.1787, 0.9471, 0.3524], ["O", 0.8762, 0.7293, 0.4911], ["O", 0.3676, 0.6854, 0.4985], ["O", 0.0943, 0.0568, 0.88], ["O", 0.3209, 0.841, 0.6927], ["O", 0.73, 0.4377, 0.6727], ["O", 0.1913, 0.0739, 0.2489], ["O", 0.9523, 0.1009, 0.5278], ["In", 0.2471, 0.1103, 0.8175], ["In", 0.9403, 0.0314, 0.782], ["In", 0.2466, 0.9337, 0.2747], ["O", 0.0282, 0.4668, 0.3324], ["O", 0.7288, 0.1901, 0.5363], ["In", 0.1543, 0.1266, 0.6628], ["In", 0.8256, 0.62, 0.3034], ["In", 0.8565, 0.2842, 0.2826], ["O", 0.6322, 0.6849, 0.4379], ["O", 0.2544, 0.0777, 0.5455], ["O", 0.082, 0.9776, 0.4511], ["O", 0.4125, 0.2218, 0.8786], ["In", 0.3369, 0.8687, 0.494], ["O", 0.9168, 0.3369, 0.6351], ["In", 0.6559, 0.6721, 0.7579], ["In", 0.5039, 0.4703, 0.4084], ["In", 0.9718, 0.2766, 0.7032], ["O", 0.6931, 0.501, 0.7707], ["In", 0.1507, 0.8537, 0.7275], ["O", 0.275, 0.9466, 0.7978], ["O", 0.1371, 0.2329, 0.8053], ["O", 0.4965, 0.5477, 0.576], ["O", 0.7829, 0.8389, 0.8088], ["O", 0.4676, 0.5571, 0.7109], ["O", 0.5718, 0.1441, 0.6553], ["In", 0.1121, 0.5714, 0.8167], ["O", 0.9306, 0.3816, 0.7688], ["In", 0.7593, 0.2051, 0.8144], ["In", 0.8775, 0.5239, 0.7355], ["O", 0.9118, 0.8326, 0.5948], ["O", 0.7845, 0.4189, 0.458], ["H", 0.0452, 0.3727, 0.2066], ["H", 0.3402, 0.2549, 0.2443], ["H", 0.6532, 0.7801, 0.2307], ["H", 0.7279, 0.585, 0.2081], ["H", 0.4547, 0.1759, 0.8975], ["H", 0.8064, 0.4151, 0.8782], ["H", 0.1062, 0.0113, 0.9105], ["H", 0.0591, 0.4719, 0.9109]]}, "structure_after_r2scan": {"lattice_angstrom": [[11.0, 0.0, 0.0], [-5.5, 9.526, 0.0], [0.0, 0.0, 25.343]], "sites_fractional": [["Mo", 0.1371, 0.5974, 0.0641], ["S", 0.8032, 0.2628, 0.0024], ["S", 0.8035, 0.2639, 0.1261], ["Mo", 0.3042, 0.9296, 0.0641], ["S", 0.9704, 0.5963, 0.0019], ["S", 0.9705, 0.5983, 0.1254], ["Mo", 0.1379, 0.0972, 0.064], ["S", 0.803, 0.7639, 0.0017], ["S", 0.8049, 0.7653, 0.1248], ["Mo", 0.3046, 0.4281, 0.0643], ["S", 0.9713, 0.0988, 0.002], ["S", 0.9706, 0.0964, 0.1257], ["Mo", 0.4706, 0.7629, 0.0645], ["S", 0.1372, 0.4298, 0.0034], ["S", 0.1395, 0.4303, 0.1246], ["Mo", 0.4696, 0.2626, 0.0645], ["S", 0.1383, 0.9306, 0.0022], ["S", 0.1368, 0.9294, 0.1254], ["Mo", 0.6379, 0.5974, 0.0639], ["S", 0.3047, 0.2633, 0.0023], ["S", 0.303, 0.2614, 0.1263], ["Mo", 0.8036, 0.9307, 0.0636], ["S", 0.4692, 0.5951, 0.0035], ["S", 0.4711, 0.5954, 0.1261], ["Mo", 0.6372, 0.0972, 0.0647], ["S", 0.3048, 0.7632, 0.0024], ["S", 0.3036, 0.7627, 0.1257], ["Mo", 0.8042, 0.4301, 0.064], ["S", 0.4708, 0.0968, 0.0027], ["S", 0.4695, 0.0959, 0.1264], ["Mo", 0.9702, 0.7638, 0.0632], ["S", 0.6365, 0.4294, 0.0024], ["S", 0.6378, 0.4305, 0.1255], ["Mo", 0.9695, 0.2633, 0.0645], ["S", 0.636, 0.9309, 0.0029], ["S", 0.6375, 0.9303, 0.1259], ["O", 0.0284, 0.6784, 0.6721], ["In", 0.9585, 0.5856, 0.5078], ["In", 0.366, 0.3169, 0.538], ["O", 0.5981, 0.5364, 0.3319], ["O", 0.0801, 0.6043, 0.4378], ["In", 0.5254, 0.0498, 0.3885], ["In", 0.791, 0.9099, 0.6328], ["In", 0.0531, 0.1687, 0.4509], ["O", 0.5429, 0.4323, 0.4842], ["O", 0.1342, 0.7773, 0.5395], ["O", 0.7998, 0.5321, 0.5669], ["In", 0.5478, 0.2975, 0.7115], ["O", 0.7432, 0.2068, 0.3692], ["O", 0.5663, 0.9583, 0.4598], ["O", 0.2004, 0.9706, 0.648], ["In", 0.2828, 0.1152, 0.4113], ["O", 0.1816, 0.2114, 0.3738], ["O", 0.0333, 0.6911, 0.782], ["In", 0.7332, 0.3236, 0.6045], ["O", 0.4395, 0.3474, 0.2481], ["O", 0.3054, 0.6286, 0.6298], ["O", 0.4103, 0.2897, 0.7731], ["O", 0.0423, 0.3404, 0.4214], ["In", 0.9027, 0.4092, 0.401], ["O", 0.7365, 0.0825, 0.2652], ["O", 0.7854, 0.761, 0.6906], ["O", 0.5978, 0.1736, 0.7624], ["O", 0.3266, 0.844, 0.4071], ["In", 0.6743, 0.6359, 0.5211], ["O", 0.2838, 0.5144, 0.2823], ["O", 0.2111, 0.3026, 0.5928], ["In", 0.7086, 0.9213, 0.8692], ["In", 0.423, 0.9037, 0.8222], ["In", 0.6131, 0.2741, 0.4914], ["In", 0.0708, 0.0664, 0.3112], ["O", 0.7581, 0.4144, 0.2876], ["O", 0.0218, 0.4299, 0.8788], ["In", 0.3949, 0.0901, 0.6075], ["In", 0.2066, 0.7641, 0.6195], ["O", 0.4966, 0.5481, 0.8217], ["O", 0.9565, 0.1128, 0.6473], ["O", 0.3477, 0.5443, 0.3986], ["O", 0.8741, 0.8981, 0.3336], ["In", 0.549, 0.3041, 0.3073], ["In", 0.1156, 0.7506, 0.3778], ["O", 0.842, 0.0129, 0.4278], ["In", 0.3902, 0.7086, 0.7085], ["O", 0.4765, 0.2818, 0.3836], ["O", 0.4685, 0.0784, 0.3061], ["O", 0.3249, 0.8163, 0.2484], ["In", 0.4839, 0.76, 0.4203], ["O", 0.0585, 0.4645, 0.5329], ["O", 0.0029, 0.4356, 0.2228], ["In", 0.5681, 0.4, 0.8333], ["O", 0.8164, 0.1088, 0.7439], ["O", 0.531, 0.8521, 0.766], ["In", 0.0865, 0.2616, 0.8819], ["O", 0.5938, 0.756, 0.9154], ["In", 0.202, 0.5043, 0.4719], ["O", 0.3883, 0.271, 0.6584], ["O", 0.2746, 0.4109, 0.9089], ["O", 0.6836, 0.8451, 0.5511], ["In", 0.4897, 0.558, 0.2682], ["O", 0.2493, 0.3346, 0.4775], ["O", 0.2466, 0.5632, 0.7633], ["O", 0.534, 0.2763, 0.5663], ["O", 0.4015, 0.9069, 0.5752], ["In", 0.4082, 0.6084, 0.8838], ["O", 0.299, 0.7129, 0.8625], ["In", 0.7947, 0.0406, 0.3474], ["O", 0.8966, 0.671, 0.3806], ["O", 0.1832, 0.3297, 0.6981], ["In", 0.7463, 0.0287, 0.5041], ["In", 0.3626, 0.4566, 0.6415], ["In", 0.0146, 0.2856, 0.5764], ["O", 0.1016, 0.023, 0.7429], ["In", 0.5333, 0.9281, 0.2708], ["O", 0.9894, 0.2092, 0.3103], ["In", 0.8604, 0.8246, 0.4169], ["In", 0.1599, 0.6093, 0.2665], ["In", 0.4752, 0.7515, 0.5772], ["O", 0.0639, 0.7284, 0.2894], ["O", 0.5905, 0.869, 0.6542], ["O", 0.8825, 0.1244, 0.8543], ["In", 0.0545, 0.9282, 0.533], ["O", 0.5607, 0.7622, 0.2393], ["In", 0.3132, 0.4162, 0.7665], ["O", 0.7167, 0.6348, 0.2361], ["In", 0.5982, 0.021, 0.7087], ["O", 0.5718, 0.8946, 0.3512], ["O", 0.6049, 0.0358, 0.8611], ["In", 0.1685, 0.391, 0.3496], ["O", 0.4318, 0.0964, 0.4583], ["O", 0.7247, 0.3546, 0.8619], ["In", 0.8469, 0.658, 0.6349], ["O", 0.1834, 0.9616, 0.3519], ["O", 0.8804, 0.743, 0.4914], ["O", 0.3719, 0.6989, 0.4984], ["O", 0.1016, 0.0655, 0.8799], ["O", 0.3293, 0.8552, 0.6937], ["O", 0.7363, 0.4498, 0.6722], ["O", 0.194, 0.0845, 0.2479], ["O", 0.958, 0.1111, 0.5273], ["In", 0.253, 0.1193, 0.817], ["In", 0.9434, 0.0394, 0.7815], ["In", 0.2507, 0.946, 0.2744], ["O", 0.0314, 0.4786, 0.332], ["O", 0.736, 0.2017, 0.5367], ["In", 0.1577, 0.1354, 0.6625], ["In", 0.8274, 0.6342, 0.304], ["In", 0.8599, 0.2969, 0.2826], ["O", 0.6358, 0.6976, 0.4379], ["O", 0.2604, 0.0904, 0.545], ["O", 0.0864, 0.9899, 0.4507], ["O", 0.4219, 0.2246, 0.8776], ["In", 0.3412, 0.8827, 0.4941], ["O", 0.9225, 0.3484, 0.635], ["In", 0.6584, 0.6821, 0.758], ["In", 0.5059, 0.4822, 0.4084], ["In", 0.9756, 0.2863, 0.7033], ["O", 0.6963, 0.5102, 0.7697], ["In", 0.1554, 0.8627, 0.7279], ["O", 0.2796, 0.954, 0.7981], ["O", 0.1405, 0.2415, 0.8046], ["O", 0.4995, 0.5582, 0.5753], ["O", 0.7864, 0.8475, 0.809], ["O", 0.4717, 0.5664, 0.7103], ["O", 0.5783, 0.1564, 0.655], ["In", 0.1167, 0.5791, 0.8164], ["O", 0.9349, 0.3908, 0.7691], ["In", 0.7631, 0.2128, 0.8144], ["In", 0.8817, 0.5335, 0.7357], ["O", 0.9203, 0.8478, 0.5962], ["O", 0.7908, 0.4314, 0.4588], ["H", 0.0489, 0.3904, 0.206], ["H", 0.3438, 0.2661, 0.2435], ["H", 0.6576, 0.7944, 0.2302], ["H", 0.7177, 0.566, 0.2126], ["H", 0.4695, 0.1762, 0.8902], ["H", 0.8113, 0.4254, 0.8778], ["H", 0.112, 0.0167, 0.9096], ["H", 0.0631, 0.4804, 0.9112]]}, "definitions": "The barrier for holes is the channel's valence edge less the insulator's, and that for electrons is the insulator's conduction edge less the channel's. By our own rule, the glass's valence edge passes over one filled level for every 20 anions, which in oxides usually puts it 0.2 to 0.7 eV under the highest, and with nitrogen can put it further. Its conduction edge passes over up to as many empty levels that are spread over fewer than ten atoms.", "run_times": ["r²SCAN and HSE06 on the channel in our DFT code, 2 runs (3 to 12 atoms): 8 to 30 s each on 16 vCPUs (AMD EPYC, Intel Xeon).", "melt, quench and vibrations of the glass with PET-MAD, 6 runs (115 atoms): 1,498 to 3,510 s each on 4 vCPUs (AMD EPYC, Intel Xeon).", "r²SCAN relaxation of the glass in our DFT code, 6 runs (115 atoms): 99 to 531 s each on 16 vCPUs (AMD EPYC, Intel Xeon).", "levels of the glass in our DFT code, once with HSE06 and twice with dielectric-dependent PBE0, 6 runs (115 atoms): 359 to 813 s each on 16 vCPUs (AMD EPYC, Intel Xeon).", "melt and quench of the film with PET-MAD, 16 runs (142 atoms): 1,908 to 4,315 s each on 4 vCPUs (AMD EPYC).", "relaxation of the sheet on the film with PET-MAD and D3, 16 runs (178 atoms): 395 to 1,092 s each on 4 vCPUs (AMD EPYC).", "r²SCAN+rVV10 relaxation of the stack in our DFT code, 16 runs (178 atoms): 59 to 210 s each on 16 vCPUs (AMD EPYC, Intel Xeon)."]}